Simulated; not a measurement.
{"formula": "KNd2CuS4", "space_group": "Cmcm", "property": "infrared spectrum", "method": {"name": "r²SCAN, from the harmonic vibrations at Γ and the Born charges", "program": "our DFT code", "known_error": "In our tests of r²SCAN on 200 measured infrared and Raman lines of 41 crystals, half of the frequencies were within 1.6% and nine in ten within 7%, soft ones worst, but no intensity was compared with a measurement; none of those tests used our PAW files with 4f in the core."}, "notes": ["By symmetry, the optical modes are 7Ag + 5B1g + 2B2g + 7B3g, seen in Raman spectra alone; 8B1u + 8B2u + 5B3u, seen in infrared spectra alone; and 3Au, seen in neither.", "Only a few kinds of bond are examined in naming a mode's motion, so it may also stretch others.", "The lines are at their harmonic, transverse frequencies. Stability away from Γ wasn't calculated. Intensities are areas, averaged over directions and for a mole of the formula as it's written. A relative one has the largest as 100, and is null where symmetry forbids the line. Brackets give the direction of the field that is absorbed. Only the main shares of the kinetic energy are given.", "The remaining notes are on the crystal's structure and ground state.", "Nd is calculated as trivalent, with its 4f electrons held in the core, so their moment and levels are left out. Its PAW file is pslibrary's, regenerated with an added f projector that was set by agreement with VASP.", "r²SCAN puts Cu's and Ag's filled d levels too high, so such a compound's gap is typically 0.6 to 1.1 eV too narrow, and can close."], "structure": {"cell": {"a": 4.067, "b": 13.876, "c": 14.003}, "sites": [["K", "4c", 0, 0.1068, 0.25], ["Nd", "8f", 0, 0.3652, 0.0622], ["Cu", "4c", 0, 0.8371, 0.25], ["S", "4a", 0, 0, 0], ["S", "4c", 0, 0.4294, 0.25], ["S", "8f", 0, 0.2634, 0.6159]], "relaxed_in": "r²SCAN", "starting_structure": "a measured one from the Crystallography Open Database"}, "values": {"infrared_active_lines": 21, "strongest_line_cm-1": 183, "its_intensity_km_per_mol": 1137, "total_intensity_km_per_mol": 3286, "highest_polar_longitudinal_frequency_cm-1": 326, "lines": [{"frequency_cm-1": 35, "symmetry": "B1u (∥ c)", "relative_intensity": 0, "raman_active": false, "kinetic_energy": "Nd 61%, S 27%"}, {"frequency_cm-1": 47, "symmetry": "Au", "relative_intensity": null, "raman_active": false, "kinetic_energy": "Nd 81%, S 19%"}, {"frequency_cm-1": 62, "symmetry": "B1g", "relative_intensity": null, "raman_active": true, "kinetic_energy": "Cu 54%, Nd 19%"}, {"frequency_cm-1": 75, "symmetry": "B3u (∥ a)", "relative_intensity": 0, "raman_active": false, "kinetic_energy": "Cu 72%, Nd 19%"}, {"frequency_cm-1": 78, "symmetry": "Ag", "relative_intensity": null, "raman_active": true, "kinetic_energy": "Cu 52%, K 24%, S 18%"}, {"frequency_cm-1": 81, "symmetry": "B2g", "relative_intensity": null, "raman_active": true, "kinetic_energy": "Nd 94%"}, {"frequency_cm-1": 82, "symmetry": "B1g", "relative_intensity": null, "raman_active": true, "kinetic_energy": "Nd 64%, Cu 30%"}, {"frequency_cm-1": 82, "symmetry": "B3g", "relative_intensity": null, "raman_active": true, "kinetic_energy": "Nd 51%, K 46%"}, {"frequency_cm-1": 82, "symmetry": "B1u (∥ c)", "relative_intensity": 7, "raman_active": false, "kinetic_energy": "K 61%, Nd 20%, S 17%"}, {"frequency_cm-1": 85, "symmetry": "B2u (∥ b)", "relative_intensity": 2, "raman_active": false, "kinetic_energy": "Cu 42%, Nd 38%, S 18%"}, {"frequency_cm-1": 95, "symmetry": "B3g", "relative_intensity": null, "raman_active": true, "kinetic_energy": "K 51%, Nd 38%"}, {"frequency_cm-1": 97, "symmetry": "B2u (∥ b)", "relative_intensity": 0, "raman_active": false, "kinetic_energy": "S 62%, Nd 24%"}, {"frequency_cm-1": 103, "symmetry": "B3u (∥ a)", "relative_intensity": 0, "raman_active": false, "kinetic_energy": "K 85%"}, {"frequency_cm-1": 104, "symmetry": "B1g", "relative_intensity": null, "raman_active": true, "kinetic_energy": "K 82%"}, {"frequency_cm-1": 109, "symmetry": "Ag", "relative_intensity": null, "raman_active": true, "kinetic_energy": "Nd 50%, Cu 25%, K 23%"}, {"frequency_cm-1": 118, "symmetry": "B1u (∥ c)", "relative_intensity": 1, "raman_active": false, "kinetic_energy": "S 67%, K 15%"}, {"frequency_cm-1": 118, "symmetry": "B3g", "relative_intensity": null, "raman_active": true, "kinetic_energy": "Cu 86%"}, {"frequency_cm-1": 125, "symmetry": "B1u (∥ c)", "relative_intensity": 5, "raman_active": false, "kinetic_energy": "Cu 62%, Nd 26%"}, {"frequency_cm-1": 126, "symmetry": "B2u (∥ b)", "relative_intensity": 8, "raman_active": false, "kinetic_energy": "Nd 32%, Cu 25%, K 24%"}, {"frequency_cm-1": 127, "symmetry": "Ag", "relative_intensity": null, "raman_active": true, "kinetic_energy": "Nd 71%"}, {"frequency_cm-1": 131, "symmetry": "B2u (∥ b)", "relative_intensity": 0, "raman_active": false, "kinetic_energy": "K 56%, S 28%"}, {"frequency_cm-1": 136, "symmetry": "B3g", "relative_intensity": null, "raman_active": true, "kinetic_energy": "Nd 81%, S 17%"}, {"frequency_cm-1": 148, "symmetry": "Ag", "relative_intensity": null, "raman_active": true, "kinetic_energy": "Nd 51%, K 39%"}, {"frequency_cm-1": 183, "symmetry": "B3u (∥ a)", "relative_intensity": 100, "raman_active": false, "kinetic_energy": "S 75%, Nd 17%"}, {"frequency_cm-1": 187, "symmetry": "Au", "relative_intensity": null, "raman_active": false, "kinetic_energy": "S 82%, Nd 18%"}, {"frequency_cm-1": 196, "symmetry": "B1g", "relative_intensity": null, "raman_active": true, "kinetic_energy": "S 85%", "motion": "stretches Cu–S"}, {"frequency_cm-1": 205, "symmetry": "B3u (∥ a)", "relative_intensity": 4, "raman_active": false, "kinetic_energy": "S 93%", "motion": "stretches Cu–S"}, {"frequency_cm-1": 212, "symmetry": "B1u (∥ c)", "relative_intensity": 31, "raman_active": false, "kinetic_energy": "S 77%, Nd 23%"}, {"frequency_cm-1": 212, "symmetry": "B2u (∥ b)", "relative_intensity": 56, "raman_active": false, "kinetic_energy": "S 75%"}, {"frequency_cm-1": 216, "symmetry": "B2g", "relative_intensity": null, "raman_active": true, "kinetic_energy": "S 94%"}, {"frequency_cm-1": 223, "symmetry": "Au", "relative_intensity": null, "raman_active": false, "kinetic_energy": "S 100%"}, {"frequency_cm-1": 225, "symmetry": "B1g", "relative_intensity": null, "raman_active": true, "kinetic_energy": "S 95%"}, {"frequency_cm-1": 226, "symmetry": "Ag", "relative_intensity": null, "raman_active": true, "kinetic_energy": "S 79%", "motion": "stretches Cu–S"}, {"frequency_cm-1": 227, "symmetry": "B3u (∥ a)", "relative_intensity": 0, "raman_active": false, "kinetic_energy": "S 99%"}, {"frequency_cm-1": 235, "symmetry": "B3g", "relative_intensity": null, "raman_active": true, "kinetic_energy": "S 82%, Nd 17%"}, {"frequency_cm-1": 237, "symmetry": "B1u (∥ c)", "relative_intensity": 34, "raman_active": false, "kinetic_energy": "S 85%", "motion": "stretches Cu–S"}, {"frequency_cm-1": 247, "symmetry": "B2u (∥ b)", "relative_intensity": 14, "raman_active": false, "kinetic_energy": "S 84%, Nd 15%"}, {"frequency_cm-1": 251, "symmetry": "Ag", "relative_intensity": null, "raman_active": true, "kinetic_energy": "S 87%"}, {"frequency_cm-1": 257, "symmetry": "B1u (∥ c)", "relative_intensity": 22, "raman_active": false, "kinetic_energy": "S 98%"}, {"frequency_cm-1": 266, "symmetry": "B2u (∥ b)", "relative_intensity": 1, "raman_active": false, "kinetic_energy": "S 96%"}, {"frequency_cm-1": 279, "symmetry": "B3g", "relative_intensity": null, "raman_active": true, "kinetic_energy": "S 94%", "motion": "stretches Cu–S"}, {"frequency_cm-1": 295, "symmetry": "Ag", "relative_intensity": null, "raman_active": true, "kinetic_energy": "S 98%", "motion": "stretches Cu–S"}, {"frequency_cm-1": 316, "symmetry": "B3g", "relative_intensity": null, "raman_active": true, "kinetic_energy": "S 92%"}, {"frequency_cm-1": 318, "symmetry": "B2u (∥ b)", "relative_intensity": 0, "raman_active": false, "kinetic_energy": "S 93%", "motion": "stretches Cu–S"}, {"frequency_cm-1": 321, "symmetry": "B1u (∥ c)", "relative_intensity": 1, "raman_active": false, "kinetic_energy": "S 98%"}]}, "ground_state": {"method": "r²SCAN", "program": "our DFT code", "energy_above_hull_meV_per_atom": 0, "magnetic_order_without_4f_moments": "none"}, "notes_on_the_results": {"notes": ["The Born charges, as means over directions and each element's atoms, are 1.26 for K, 4.12 for Nd, 0.35 for Cu and −2.46 for S. A line's dipole needn't follow from the mean Born charges, since their principal values run from −3.68 to −1.30 for S."]}, "run_times": {"this_property": ["Our DFT code, r²SCAN DFPT Γ-point phonons, permittivity and Born charges with their ground state (16 atoms, 80 k-points, 320-point k-mesh for the field's response in a reduced basis): 23 min on 16 vCPUs (AMD EPYC)."]}}